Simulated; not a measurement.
{"formula": "Na3Hg2IrO6", "space_group": "C2/m", "property": "Mössbauer parameters", "of": {"nucleus": "193Ir"}, "method": {"name": "r²SCAN", "program": "dft", "known_error": "These runs use the DFT code's usual PAW data, as the ground state did."}, "notes": ["The hyperfine field rests on the calculated magnetic order, leaves out its orbital and dipolar parts, which can be as large, and isn't given as a value. It has hardly been tested at this nucleus, and may be several times off.", "Spin–orbit coupling is left out, which can move the gradients at and beside Hg and Ir. In our tests it moved some heavy elements' by next to nothing, and Bi's in Bi₂Se₃ by over half.", "The gradients are those of the magnetic state, whose order, uneven filling of the orbitals or slight distortion can give a site a gradient or an asymmetry that the structure's symmetry forbids.", "The gradient at Ir depends on how its open d shell is filled, which spin–orbit coupling, left out here, can change. In our tests on four salts of Fe with nearly degenerate d orbitals, the splittings were mostly 1.6 to 3 times too large.", "The remaining notes are on the crystal's structure and ground state.", "Without a U, r²SCAN can turn an insulating oxide or halide with moments into a metal.", "The magnetic orders were compared without spin–orbit coupling, which is strong on Ir, and can change which is lowest.", "r²SCAN can give a metal moments that are too large, or that the real one lacks, and can choose the wrong order."], "caution": "The crystal's structure or ground state is in some doubt; see the notes after the results.", "structure": {"cell": {"a": 6, "b": 10.042, "c": 5.662, "beta": 113.79}, "sites": [["Na", "2a", 0, 0, 0], ["Na", "4g", 0, 0.3314, 0], ["Hg", "4h", 0, 0.1686, 0.5], ["Ir", "2d", 0, 0.5, 0.5], ["O", "4i", 0.2924, 0, 0.6923], ["O", "8j", 0.2052, 0.359, 0.7266]], "relaxed_in": "r²SCAN", "starting_structure": "a calculated one, made by putting other elements into a structure from the Materials Project or the Crystallography Open Database and relaxing it with the learned potential PET-OMat"}, "values": {"sites": {"Ir": {"isomer_shift_mm_per_s": 0.19, "quadrupole_splitting_mm_per_s": 1.61, "Vzz_1e21_V_per_m2": 10.4, "asymmetry": 0.04, "Vzz_axis": "towards a neighbouring O", "contact_hyperfine_field_T": null}}}, "ground_state": {"method": "r²SCAN", "program": "dft", "energy_above_hull_meV_per_atom": 49, "magnetic_order": "antiferromagnetic"}, "notes_on_the_results": {"notes": ["The parameters are for atoms at rest. Velocities are for the γ ray of 73 keV. The splitting has the sign of eQVzz, for the ground level's tabulated quadrupole moment Q of +751 mb (Stone, IAEA, INDC(NDS)-0833, 2021).", "At Ir the calculation gives a contact hyperfine field of size 58.0 T.", "By Löwdin's projections in the DFT code, Ir's d orbitals hold 6.71 electrons, and dxy + dx²−y² − (dxz + dyz)/2 − dz² is +0.16, with z along the axis of Vzz. These counts move charge from anions to cations, so they compare only between sites with like neighbours, and to about 0.03 electron. A positive imbalance makes Vzz more positive, but uneven p orbitals, which aren't counted, often outweigh it.", "The isomer shift is against Ir metal, from the density at the nucleus by a straight line that is fitted to the measured shifts of 7 sites. So few sites make the known error itself unsure, and five of them are complex ions, which we calculated in salts of our own choice.", "The remaining notes are on the crystal's structure and ground state.", "By the formula's charges, its Ir has four 5d electrons, and in an octahedron spin–orbit coupling usually leaves such an ion with no moment (J = 0). So the real crystal may well have no moments on Ir, and no order of them. In our tests K₂OsBr₆ and Ba₂YIrO₆ kept their moments even with the coupling, though both are really non-magnetic (Warzanowski et al., doi:10.1103/PhysRevB.108.125120, 2023; and Hammerath et al., arXiv:1707.06027, 2017)."]}, "run_times": {"this_property": ["r²SCAN single point with electric field gradients (24 atoms, 640 k-points, spin-polarised): 1.7 min on 16 vCPUs (Intel Xeon).", "r²SCAN single point with electric field gradients on a coarser k-mesh as a check (24 atoms, 288 k-points, spin-polarised): 48 s on 16 vCPUs (Intel Xeon).", "r²SCAN single point (24 atoms, 384 k-points, spin-polarised): 1.9 min on 16 vCPUs (Intel Xeon).", "Together these used 72 vCPU-minutes."]}}